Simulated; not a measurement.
{"formula": "BaAg2InSn", "space_group": "Imm2", "property": "electric field gradients and quadrupole couplings", "method": {"name": "r²SCAN", "program": "dft", "known_error": "In our tests on 74 crystals, 83 quadrupole couplings of various elements lay typically 10% from the measured ones, and within 25% four times in five, though small ones can be far off."}, "notes": ["The gradients are for atoms at rest. Vzz is the tensor's principal value of largest size. A coupling is the size of eQVzz/h, for the isotope's tabulated quadrupole moment Q (Stone, IAEA, INDC(NDS)-0833, 2021). A site's number counts its element's sites in the structure's order.", "Spin–orbit coupling is left out, which can move the gradients at and beside In and Sn. In our tests it moved some heavy elements' by next to nothing, and Bi's in Bi₂Se₃ by over half."], "caution": "Some of these results are doubtful; see the notes after them.", "structure": {"cell": {"a": 4.723, "b": 4.853, "c": 11.859}, "sites": [["Ba", "2a", 0, 0, 0], ["Ag", "2a", 0, 0, 0.3784], ["Ag", "2b", 0, 0.5, 0.7353], ["In", "2b", 0, 0.5, 0.2617], ["Sn", "2a", 0, 0, 0.614]], "relaxed_in": "r²SCAN", "starting_structure": "a calculated one from the Alexandria database"}, "values": {"sites": {"Ba": {"Vzz_1e21_V_per_m2": -5.12, "asymmetry": 0.4, "isotope": "137Ba", "quadrupole_coupling_size_MHz": 29.2, "highest_NQR_line_MHz": 15.0}, "Ag1": {"Vzz_1e21_V_per_m2": 8.15, "asymmetry": 0.1}, "Ag2": {"Vzz_1e21_V_per_m2": -4.74, "asymmetry": 0.02}, "In": {"Vzz_1e21_V_per_m2": -4.9, "asymmetry": 0.25, "Vzz_axis": "along c", "isotope": "115In", "quadrupole_coupling_size_MHz": 91.5, "highest_NQR_line_MHz": 15.2}, "Sn": {"Vzz_1e21_V_per_m2": 6.0, "asymmetry": 0.49}}}, "ground_state": {"method": "r²SCAN", "program": "dft", "energy_above_hull_meV_per_atom": 26, "magnetic_order": "none"}, "notes_on_the_results": {"notes": ["By Löwdin's projections, In's p orbital along the axis of Vzz holds 0.78 electrons, and the two across it 0.76 each on average. These counts move charge from anions to cations, so they compare only between sites with like neighbours, and to about 0.03 electron. In our tests an imbalance of under 0.2 electron followed the gradient poorly.", "At Ba, Ag1, Ag2 and Sn, a coarser mesh of k-points may change the gradient by up to a quarter, or by 0.04 × 10²¹ V/m² where it is small."]}, "run_times": {"this_property": ["r²SCAN single point with electric field gradients (5 atoms, 3,087 k-points): 34 s on 16 vCPUs (AMD EPYC).", "r²SCAN single point with electric field gradients (5 atoms, 1,600 k-points): 49 s on 4 vCPUs (AMD EPYC).", "r²SCAN single point (5 atoms, 768 k-points): 39 s on 4 vCPUs (AMD EPYC).", "Together these used 15 vCPU-minutes."]}}